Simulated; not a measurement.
{"material": "amorphous C₆₅B₂₉N₆ at 2.743 g/cm³", "nominal_atomic_percent": {"B": 29.0, "C": 65.0, "N": 6.0}, "how_its_cells_were_made": "Learned potentials (NEPs) cooled 6 melts of about 100 atoms (starting temperature 4000 to 4500 K) at 8.9 to 39 K/ps, at the stated density. Of several coolings of each, the amorphous one of lowest energy was annealed by the learned potential PET-MAD. The amorphous ones were 6 from NEP89. VASP, in r²SCAN+rVV10 without spin, then relaxed each glass's atoms at 0 K. Springs hindered gas molecules from forming while it was hot. The density is an input. So fast a quench leaves far more dangling bonds than a real film has, and the composition may really crystallise or unmix.", "cell": "Number 1 of 6. One cell's values scatter about the glass's.", "atoms_in_the_cell": {"B": 28, "C": 63, "N": 6}, "structure": {"method": "A learned potential's quench, last relaxed in r²SCAN+rVV10 by our DFT code.", "cubic_cell_side_angstrom": 8.846, "positions_angstrom": {"B": [[2.28, 6.22, 8.84], [6.79, 3.38, 7.99], [1.9, 1.44, 7.33], [0.29, 4.66, 0.62], [5.49, 6.05, 5.93], [6.63, 2.81, 1.78], [1.78, 1.78, 2.75], [3.64, 8.47, 0.32], [8.26, 5.63, 4.19], [8.59, 2.96, 2.88], [5.59, 8.46, 5.07], [1.19, 5.17, 2.96], [1.45, 5.63, 5.42], [7.43, 6.93, 2.39], [5.52, 7.34, 1.47], [5.18, 8.66, 2.47], [1.55, 2.12, 5.19], [0.7, 2.19, 0.45], [0.09, 7.35, 8.41], [0.57, 6.02, 7.17], [4.57, 5.97, 0.84], [3.45, 5.06, 4.74], [5.2, 8.07, 7.59], [5.8, 3.86, 4.47], [0.82, 3.63, 7.19], [8.72, 0.49, 1.91], [4.13, 1.42, 5.78], [5.05, 6.05, 2.76]], "C": [[7.45, 8.2, 3.44], [7.35, 0.21, 1.2], [0.46, 1.92, 1.98], [7.58, 7.53, 6.16], [4.64, 1.13, 4.45], [2.97, 5.71, 7.42], [5.34, 2.36, 3.76], [6.12, 4.89, 3.12], [2.62, 0.46, 2.56], [7.1, 7.55, 1.02], [1.14, 0.98, 8.54], [4.17, 0.49, 7.9], [3.47, 7.58, 4.03], [3.68, 6.07, 3.5], [4.75, 2.86, 2.46], [3.1, 0.61, 6.79], [2.79, 6.04, 5.99], [0.4, 4.82, 6.28], [2.12, 2.77, 3.89], [7.82, 2.38, 4.24], [6.49, 4.81, 8.48], [4.44, 2.55, 6.76], [4.06, 2.09, 1.55], [7.03, 6.04, 6.26], [1.17, 8.43, 8.84], [7.5, 1.53, 6.53], [0.66, 0.75, 5.35], [3.36, 7.35, 5.61], [4.37, 3.92, 6.62], [6.87, 8.15, 7.4], [1.08, 8.46, 6.01], [8.71, 4.52, 2.23], [7.55, 5.45, 2.86], [3.75, 0.62, 1.71], [3.12, 5.21, 1.07], [7.19, 8.46, 4.94], [1.07, 7.51, 3.43], [7.15, 2.86, 6.57], [4.29, 1.98, 8.02], [4.64, 8.55, 3.88], [7.35, 7.18, 8.46], [3.66, 4.58, 7.67], [6.69, 0.48, 2.59], [4.85, 4.67, 5.49], [7.12, 1.12, 0.1], [5.66, 3.99, 1.96], [7.23, 3.5, 5.26], [6.93, 5.92, 7.79], [3.91, 2.73, 0.31], [0.83, 6.23, 4.13], [8.84, 8.2, 2.92], [6.72, 1.94, 3.13], [2.68, 4.03, 3.76], [2.73, 5.13, 2.59], [6.86, 2.43, 0.34], [2.33, 8.12, 3.28], [7.27, 0.67, 7.6], [8.02, 1.05, 5.2], [5.62, 4.86, 0.74], [0.21, 7.48, 6.64], [3.55, 4.08, 0.16], [2.53, 8.37, 6.18], [7.9, 4.92, 5.51]], "N": [[4.71, 7.31, 0.14], [2.31, 7.76, 0.17], [0.61, 3.51, 8.66], [0.72, 5.95, 8.69], [4.83, 7.43, 6.09], [1.56, 2.62, 6.56]]}}, "density": {"method": "It's an input.", "g_per_cm3": 2.74}, "pressure": {"method": "The static pressure at that density, in r²SCAN+rVV10 by our DFT code.", "known_error": "It was within 1.5 GPa of VASP's in 19 films. It depends on the quench, and isn't a prediction of a deposited film's stress.", "gpa": 4.8}, "thermal_conductivity": {"method": "Calculated by the harmonic theory of Allen and Feldman, in r²SCAN+rVV10 without spin, by our plane-wave PAW DFT code. That relaxed the cell's atoms again at its volume, to 0.003 eV/Å, and found its force constants by perturbation theory, at 500 eV and the k-point (¼, ¼, ¼). They were interpolated to 4×4×4 wavevectors. The long-ranged forces of the Born charges are left out in this cell, where the filled and empty levels at that k-point, which may be a defect's, lie within 0.5 eV, and the levels there are smeared by 0.05 eV. A mode's diffusivity sums its couplings to the others by the heat flux, and we gave that sum's delta function a Gaussian's standard deviation of 2.7 meV, which is four spacings of the lower half of the modes. The modes have Bose–Einstein statistics, and the structure is frozen at every temperature. Anharmonicity, the long free paths of sound waves, any electrons' heat and a film's interfaces are left out.", "known_error": "It failed its check, and can read far too low. For 17 films of silicon nitride, silicon and carbon at room temperature, it gave a median 0.7 of the measured value, and 0.4 to 1.0 for eight in ten. It told them apart no better than one constant does. Hydrogenated silicon came out at a third of the measured value, and a bulk diamond-like carbon at under a tenth. Three carbon films read 0.8 to 1.5 at room temperature, and 0.4 to 0.9 at 100 K.", "cautions": ["Some of these results are doubtful; see the notes after them."], "at_300_k_w_per_m_k": 2.09, "along_x_y_and_z_at_300_k_w_per_m_k": [1.51, 2.51, 2.26], "by_temperature_w_per_m_k": {"100 K": 0.483, "150 K": 0.923, "200 K": 1.37, "250 K": 1.76, "300 K": 2.09, "400 K": 2.57, "500 K": 2.88, "600 K": 3.08}, "notes_on_the_results": {"cautions": ["In this cell, halving or doubling the Gaussian changes the value at 300 K by 11%.", "In this cell, halving or doubling the Gaussian changes the value at 100 K by 34%."]}}, "run_times": ["r²SCAN+rVV10 relaxation, perturbation theory and Allen–Feldman sums in our DFT code (97 atoms): 244 s on 16 vCPUs (AMD EPYC)."]}